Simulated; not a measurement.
{"formula": "UIClF", "space_group": "R3m", "property": "Bader charges", "method": {"name": "r²SCAN+rVV10, with Bader's analysis of the density", "program": "our DFT code", "known_error": "In our tests on over 100 crystals, our DFT code's and VASP's mean charges of an element differed by 0.01 e in the median, and by about 0.3 e at most, in perchlorates, where our DFT code's match a calculation with all the electrons."}, "notes": ["A Bader charge is not an oxidation state: in a salt it's usually smaller, and in an alloy it also counts how the atoms share the space.", "Our own script averages the atoms' charges, and gives any maximum of the density on a bond between two like atoms of a non-metal or metalloid to those atoms.", "The values leave out spin–orbit coupling.", "The remaining notes are on the crystal's structure and ground state.", "A partly filled 5f shell has several states in r²SCAN, and a calculation can end in one that is up to 0.1 eV per atom above the lowest, with another gap and another ranking of the magnetic orders.", "The ground state's moments on uranium are the spins alone, without the orbital moments that spin–orbit coupling brings. The real moments on uranium, and their order, may be quite different, or they may vanish.", "r²SCAN puts the filled 5f levels of uranium too high and the empty ones too low, so the real gap may be much wider than r²SCAN's, as it was by 1.5 to 2 eV in our tests of three dioxides.", "With spin–orbit coupling a gap in r²SCAN+rVV10 is usually too narrow, so it needn't be nearer the real one than the gap without.", "r²SCAN+rVV10 can choose the wrong magnetic order, or give one to a crystal that really has none."], "structure": {"cell": {"a": 4.2, "c": 21.166}, "sites": [["U", "3a", 0, 0, 0], ["I", "3a", 0, 0, 0.4387], ["Cl", "3a", 0, 0, 0.2532], ["F", "3a", 0, 0, 0.6652]], "relaxed_in": "r²SCAN+rVV10", "starting_structure": "a calculated one from the Alexandria database"}, "values": {"mean_charges_e": {"U": 2.15, "I": -0.6, "Cl": -0.73, "F": -0.82}, "mean_basin_volumes_Å3": {"U": 20.4, "I": 44.2, "Cl": 31.0, "F": 11.7}}, "ground_state": {"method": "r²SCAN+rVV10", "program": "our DFT code", "energy_above_hull_meV_per_atom": 10, "magnetic_order": "antiferromagnetic"}, "run_times": {"this_property": ["Our DFT code, r²SCAN+rVV10 single point with Bader charges (16 atoms, 128 k-points, spin-polarised): 6.4 min on 16 vCPUs (Intel Xeon)."]}}